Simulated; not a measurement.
{"formula": "GaS", "space_group": "P6_3/mmc", "property": "infrared spectrum", "method": {"name": "r²SCAN+rVV10, from the harmonic vibrations at Γ and the Born charges, with the response to a field in r²SCAN", "program": "dft", "known_error": "In our tests of r²SCAN on 200 measured infrared and Raman lines of 41 crystals, half of the frequencies were within 1.6% and nine in ten within 7%, soft ones worst, but no intensity was compared with a measurement."}, "notes": ["The lines are at their harmonic, transverse frequencies. Stability away from Γ wasn't calculated. Only some are described one by one, mostly the strongest. Intensities are areas, averaged over directions and for a mole of the formula as it's written. A relative one has the largest as 100, and is null where symmetry forbids the line. Brackets give the direction of the field that is absorbed. Only the main shares of the kinetic energy are given. A line with no motion named may still stretch bonds.", "The remaining notes are on the crystal's structure and ground state.", "The gap in r²SCAN+rVV10 is typically 20 to 30% too narrow, by our tests."], "values": {"infrared_active_lines": 2, "strongest_line_cm-1": 296, "its_intensity_km_per_mol": 451, "total_intensity_km_per_mol": 493, "highest_polar_longitudinal_frequency_cm-1": 359, "lines": [{"frequency_cm-1": 23, "symmetry": "E2g", "relative_intensity": null, "raman_active": true, "kinetic_energy": "Ga 69%, S 31%"}, {"frequency_cm-1": 296, "symmetry": "E1u (⊥ c)", "relative_intensity": 100, "raman_active": false, "kinetic_energy": "S 69%, Ga 31%", "motion": "stretches Ga–S"}, {"frequency_cm-1": 323, "symmetry": "A2u (∥ c)", "relative_intensity": 9, "raman_active": false, "kinetic_energy": "S 69%, Ga 31%"}, {"frequency_cm-1": 366, "symmetry": "A1g", "relative_intensity": null, "raman_active": true, "kinetic_energy": "Ga 52%, S 48%"}], "all_absorbing_lines_cm-1": [296, 323], "their_relative_intensities": [100, 9]}, "structure": {"cell": {"a": 3.579, "c": 15.565}, "sites": [["Ga", "4f", "1/3", "2/3", 0.1717], ["S", "4f", "1/3", "2/3", 0.6029]], "relaxed_in": "r²SCAN+rVV10", "starting_structure": "a measured one from the Crystallography Open Database"}, "measured": ["The measured highest Raman-active phonon that isn't an LO mode is 359 cm⁻¹, by Raman spectroscopy, on an as-grown crystal (Aitzhanov et al., Materials, 2022).", "A measured frequency includes anharmonicity, which a harmonic one leaves out, and a mode that the measurement doesn't see can lie higher."], "ground_state": {"method": "r²SCAN+rVV10", "program": "dft", "energy_above_hull_meV_per_atom": 0, "magnetic_order": "none"}, "notes_on_the_results": {"notes": ["By symmetry, the optical modes are 2A1g + 2E1g + 2E2g, seen in Raman spectra alone; A2u + E1u, seen in infrared spectra alone; and 2B1g + 2B2u + 2E2u, seen in neither.", "The Born charges, as means over directions and each element's atoms, are 1.83 for Ga and −1.83 for S."]}, "run_times": {"this_property": ["r²SCAN+rVV10 finite-difference Γ-point phonons with their ground state (8 atoms, 128 k-points): 35 s on 16 vCPUs (Intel Xeon).", "r²SCAN DFPT permittivity and Born charges with their ground state (8 atoms, 128 k-points, 128-point k-mesh for the field's response in a reduced basis): 49 s on 16 vCPUs (Intel Xeon).", "Together these used 22 vCPU-minutes."]}}